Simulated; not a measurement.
{"formula": "Lu2CuO4", "space_group": "I4/mmm", "property": "orbital make-up of the electronic states", "method": {"name": "r²SCAN+U (U = 3 eV on Cu), with Löwdin's projections of the states", "program": "our DFT code", "known_error": "In our tests on eleven compounds of Cr to Ni, VASP's U, which acts on other orbitals than our DFT code's, gave the d states 1 to 9 points more of the valence edge, in one made the lowest empty state another band's, and moved the d states' centre up by up to 0.4 eV and the anion's p down by up to 0.6 in the five where those were compared, while another choice of orbitals often changes a share by 10 to 60% of itself."}, "notes": ["Our DFT code projects the states on free atoms' orbitals, made orthogonal by Löwdin's method, and our own script averages over energy, so counts and shares are approximate.", "A shell's centre is the mean energy of the middle 80% of its filled states, over all its element's atoms, and its marks are the means around their 10% and 90% points. Its count includes its share of the bonds, so a formally empty shell has one too.", "What a shell has below the lowest energy that is counted, as in the 2s bands of N, O and F, is left out, so its count can be short.", "Energies are from the valence-band top, and states are counted down to −12 eV. A shell may have gaps between its marks, so its centre is a mean and needn't be a level. Weight in a distant band can pull a mark far out, and the centre too.", "The U lowers the filled states of the shell that it acts on and raises the empty ones, so these figures depend on its size.", "The shares of the highest filled and the lowest empty state are means over any states that are degenerate with them. Those within 0.3 eV can differ, since a flatter band nearby can outweigh that state.", "The rest of the states lies in shells that aren't named, such as most elements' outer s, or in no orbital, as between the atoms. Most metals' empty p shells aren't projected on, so their neighbours' counts and shares take in part of that weight.", "The d shell of Lu is wide enough to take in part of the neighbours' states, so its weight in the filled states can be too high.", "r²SCAN puts Lu's filled 4f levels too high, so their centre is too shallow, and their share of the highest filled states can be too high.", "These states are calculated without spin–orbit coupling, which would split Lu 4f.", "The remaining notes are on the crystal's structure and ground state.", "In our tests on ten oxides and oxychlorides of divalent Cu, the gap in r²SCAN with a U missed measured ones by 0.4 eV on average, and was from 1.0 too narrow to 0.4 too wide.", "r²SCAN+U can choose the wrong magnetic order, or give one to a crystal that really has none."], "caution": "The crystal's structure or ground state is in some doubt; see the notes after the results.", "structure": {"cell": {"a": 3.807, "c": 11.34}, "sites": [["Lu", "4e", 0, 0, 0.3481], ["Cu", "2a", 0, 0, 0], ["O", "4c", 0, 0.5, 0], ["O", "4d", 0, 0.5, 0.25]], "relaxed_in": "r²SCAN+U (U = 3 eV on Cu)", "starting_structure": "a calculated one from the Alexandria database"}, "values": {"filled_shells": {"Lu 5d": {"electrons_per_atom": 1.2, "centre_eV": -3.14, "lower_mark_eV": -5.0, "upper_mark_eV": -1.3}, "Lu 4f": {"electrons_per_atom": 14.0, "centre_eV": -2.3, "lower_mark_eV": -2.7, "upper_mark_eV": -1.8}, "Cu 3d": {"electrons_per_atom": 9.2, "centre_eV": -3.99, "lower_mark_eV": -5.9, "upper_mark_eV": -1.8}, "O 2p": {"electrons_per_atom": 5.0, "centre_eV": -2.61, "lower_mark_eV": -5.2, "upper_mark_eV": -0.7}}, "shares_within_0.3_eV_of_the_valence_band_top_percent": {"O 2p": 74, "Cu 3d": 18, "Lu 4f": 4, "Lu 5d": 1, "the rest": 3}, "shares_within_0.3_eV_of_the_conduction_band_bottom_percent": {"Cu 3d": 65, "O 2p": 17, "Lu 5d": 1, "the rest": 16}, "shares_of_the_highest_filled_state_percent": {"O 2p": 74, "Cu 3d": 22, "Lu 4f": 1, "the rest": 3}, "shares_of_the_lowest_empty_state_percent": {"Cu 3d": 68, "O 2p": 12, "Lu 5d": 1, "the rest": 18}}, "ground_state": {"method": "r²SCAN+U", "program": "our DFT code", "energy_above_hull_meV_per_atom": 84, "magnetic_order": "antiferromagnetic"}, "notes_on_the_results": {"notes": ["The remaining notes are on the crystal's structure and ground state.", "The electrons with a U may settle in several states, and this is the lowest that a search found in this cell."]}, "run_times": {"this_property": ["Our DFT code, r²SCAN+U single point with density of states (14 atoms, 5×5×5 k-mesh, 1,584-point k-mesh for the density of states, spin-polarised): 31 s on 16 vCPUs (AMD EPYC)."]}}